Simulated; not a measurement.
{"formula": "RbIBr2", "space_group": "P6_3/mmc", "property": "refractive index and optical absorption", "method": {"name": "r²SCAN+rVV10 by independent particles, moved to HSE06's gap, without excitons, local fields, phonons or spin–orbit coupling", "program": "dft", "known_error": "In our tests on 54 crystals with direct gaps over 1.2 eV, it missed the refractive index measured below the gap by 3% on average, while Abbe numbers were about a quarter too high, and absorption near the edge was often only half the measured."}, "notes": ["Local fields, which are strong in a molecule or a molecular ion, would lower the index most along its bonds, and can halve the birefringence. If p, d or f levels of I form a band edge, spin–orbit coupling mixes them, which can brighten a weak or forbidden transition, though not one that parity forbids.", "The onsets share the error of HSE06's gap. In our tests on 150 semiconductors to which it gave 1 to 4 eV, HSE06 missed the measured gap by 0.3 eV on average, and was up to about 1 eV too narrow in ionic ones.", "The remaining notes are on the crystal's structure and ground state.", "The gap of a halide in r²SCAN+rVV10 is typically 25 to 35% too narrow, by our tests.", "With spin–orbit coupling a gap in r²SCAN+rVV10 is usually too narrow, so it needn't be nearer the real one than the gap without."], "caution": "Some of these results are doubtful; see the notes after them.", "structure": {"cell": {"a": 5.457, "c": 16.212}, "sites": [["Rb", "2a", 0, 0, 0], ["I", "2c", "1/3", "2/3", 0.25], ["Br", "4f", "1/3", "2/3", 0.0822]], "relaxed_in": "r²SCAN+rVV10", "starting_structure": "a calculated one from the Alexandria database"}, "values": {"refractive_index_at_long_wavelengths": 1.73, "electronic_permittivity": 3.1, "refractive_index_at_589_nm": 1.81, "refractive_index_at_589_nm_by_polarisation": {"across c": 1.53, "along c": 2.37}, "birefringence_at_long_wavelengths": 0.677, "birefringence_at_589_nm": 0.84, "abbe_number": 12, "onset_of_direct_absorption_at_1_per_μm_eV": 3.3, "onset_above_band_gap_eV": 0.35, "onset_of_direct_absorption_at_10_per_μm_eV": 3.6, "direct_absorption_at_589_nm_per_μm": 0, "efficiency_of_an_ideal_solar_cell_0.5_μm_thick_by_direct_absorption_percent": 1.9}, "ground_state": {"method": "r²SCAN+rVV10", "program": "dft", "energy_above_hull_meV_per_atom": 106, "magnetic_order": "none"}, "notes_on_the_results": {"notes": ["Every transition is moved up by 0.77 eV, which makes the least direct gap 2.95 eV, as in HSE06. That is also its band gap.", "The transition across r²SCAN+rVV10's least direct gap, at Γ, is forbidden or nearly so: its Kane energy 2|p|²/m is under 0.01 eV. The first transition at that point whose mean Kane energy is 1 eV or more lies 1.19 eV higher.", "Direct absorption that is under 1 per μm, but can still matter in a thick piece, begins at the least direct gap of 2.95 eV.", "The polarisations' onsets lie close together: their spread, from where one reaches 1 per μm to where all do, is 0.07 eV.", "Up to 10 eV, the mean ε₂, smoothed by 0.1 eV, has peaks of 1.3 at 3.6 eV, 12 at 4.6 eV and 2.6 at 8.9 eV.", "The mean indices, the absorption, its onsets and the efficiency are from n and k averaged over the three principal polarisations, whose permittivities are the eigenvalues of the complex tensor. The electronic permittivity is the mean of those eigenvalues in the static limit, and so needn't be the mean index squared.", "Sunlight (AM1.5G) offers 2.2 mA/cm² above the band gap of 2.95 eV, of which a film 500 nm thick on a mirror, with no reflection at its front, absorbs 0.8. With only the radiative loss of a perfect absorber with that gap, a film's efficiency would be 1.9%.", "At photon energies where a polarisation has a negative ε₁ and an ε₂ under 0.05, it reflects light and hardly absorbs it, so its k counts as zero in the absorption, the onsets and the efficiency.", "Spin–orbit coupling, which is left out, narrows the least direct gap by 0.26 eV, and may move the onsets by as much. The Abbe number would be lower, with the edge so near to blue light.", "The remaining notes are on the crystal's structure and ground state.", "The crystal lies 106 meV per atom above another structure of this formula, one from our own calculations in space group Pnma."]}, "run_times": {"this_property": ["HSE06 single point with band energies (8 atoms, 50 k-points, bands at 4 k-points): 26 s on 16 vCPUs (Intel Xeon).", "r²SCAN+rVV10 single point with independent-particle optics (8 atoms, 50 k-points, 108 bands, k·p interpolation between the k-points): 30 s on 4 vCPUs (Intel Xeon).", "r²SCAN+rVV10 single point with independent-particle optics (8 atoms, 50 k-points, 1 k-point for the optics, 21 empty bands): 17 s on 4 vCPUs (Intel Xeon).", "Together these used 10 vCPU-minutes."]}}